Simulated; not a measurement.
{"film": "NiSi", "face": "NiSi(111)", "precursor": "NiCl2", "co_reactants": ["Si2Cl6", "H2"], "about": "A calculated cycle of thermal atomic layer deposition (ALD), in growth on one face of the film itself, so it says nothing of nucleation on another material. Its values are calculated, and use a measurement only where they say so. The precursor and the process may never have been tried, and volatility wasn't calculated. * marks an adsorbed species, (g) a gas and (s) a solid. Formulas show which atoms are joined, and no multiple bonds.", "caveat": "In rev-vdW-DF2's tests of this slab with Cl, CO and an adatom, a finer k-mesh than the energies' moved an energy of adsorption by up to 0.01 eV (0.8%), a wider cell (where the site was the same) by 0.009 eV (0.7%), and more held layers by 0.03 eV (2.3%), where the percentages are of those energies' mean size.", "series": ["Thermal ALD on NiSi(111) with Si2Cl6 and then H2, in which the metal's precursor changes", "Thermal ALD on NiSi(111) from NiCl2, in which the co-reactant changes", "Thermal ALD from NiCl2 and Si2Cl6 and then H2, in which the film or its face changes"], "conditions": "NiCl2 at 10 Pa for 2 s, then Si2Cl6 at 100 Pa for 10 s, then H2 at 100 Pa for 10 s, each followed by 5 s in vacuum. Single NiCl2 units are in equilibrium with larger molecules, which are taken to land as such units with no barrier.", "method": {"slab": "The slab was cut from the crystal at rev-vdW-DF2's lattice (a = 5.156, b = 3.364, c = 5.600 Å), and is 8.2 Å thick, with its lowest 57% of atoms held and Ni and Si outermost. In rev-vdW-DF2 it had the lowest surface energy, by only 1 to 3%, of 39 endings of 9 low-index faces that aren't polar, each in its smallest cell, at chemical potentials midway between those of the film's equilibria with its two neighbouring solids.", "dft": "Plane-wave PAW DFT in our DFT code. Each adsorbed fragment and each step was calculated alone on a slab about 11 to 14 Å wide. Learned potentials proposed poses and paths, and rev-vdW-DF2 gave the structures and the adsorbates' harmonic vibrations. r²SCAN+rVV10, optB88-vdW and RPBE are single points on those. optB88-vdW is close kin to rev-vdW-DF2, so their agreement shows little. RPBE has no dispersion, and can leave a molecule unbound on those structures, which acts as a false barrier to its landing, so its kinetics means little for bulky precursors.", "network": "The steps were listed by rule: the loss of each ligand, the scissions of small fragments, chosen transfers of H and of ligands, and the ways to volatile products. A step outside that list may be faster. A metal complex or silane that any of our cycles doses is taken only in the pose in which it lands, even where a step makes it on the face. Some have a form that is lower by 0.2 to about 2 eV, so such a step can be far too slow.", "rates": "Harmonic transition-state theory, on the adsorbates' own modes less a saddle's lowest, with those under 50 cm⁻¹ raised to that, and ideal gases with their full entropy. There's no tunnelling, and equivalent paths count once. Diffusion and a molecule's landing in its adsorbed state are assumed to have no barrier. An atom joins or leaves a solid, with no barrier, as a bare adatom. On a flat face a lone one usually lies well above the solid, so the last ligand may leave more easily at a real step or island. A metal atom can also do so with one of the face's O, as at a kink, and in a further run with one halogen. Either can give etching, which may or may not be real. Where DFT's layers of a compound film's own elements, or of Al or Zn, gather into islands, atoms also pass straight between those and the solids, which can speed etching as well as growth, though a step's values are a lone adatom's. Other atoms first have to leave theirs.", "simulation": "Our own mean-field rate equations, with 15 sites a nm² and nothing fitted to measurements, ran from the clean face for up to 100 cycles. Residues can go on building up for thousands, so even a growth that isn't marked as still changing may later fall, or stop. By-products never return, one with a metal, Si or B but no C or H leaves no faster than its vapour pressure in that functional allows (where it isn't also a reactant, and the calculated solids and 100 Pa of O2 can make it up; RPBE's is often many powers of ten above the others', and can give false etching), and the face keeps its structure. In a cycle, residues stay on top and block the face, and a solid that their chemical potentials favour is only noted. The precursor was also run by itself, on the steps that all its cycles on this face share, and once more with its metal's carbides, nitrides, oxides and phosphides free to grow and one atomic layer of the film within reach. Any carbon of its own can also become graphite, with no barrier, in a third such run, and in no other. In those three its own O, and its N except on a nitride, are crowded as its other fragments are. No other solid has a surface of its own, so the model can miss the growth of an oxide that ends a real window. The cycles ended sooner only where they repeated exactly, or were very slow to integrate. Any others are marked as still changing if their deposit varied by over 5% plus 0.005 atoms a nm² in the last 30, unless they swing. A swing's mean can depend on the time steps. The metal and each calculated compound of the film's two elements can grow, with no barrier to nucleation or to mixing, though a bare metal atom reaches a compound only through its pure solid, and one atomic layer of the earlier film can react in each cycle, or in the whole of a reactant's run by itself. Many windows rest on that depth. Si or B that nothing takes up stays adsorbed, so its dose limits itself by assumption. Bare foreign adatoms that are under 1e-20 a site name no solid, unless the face also holds islands of them, or bare carbon chains.", "crowding": "A fragment's binding weakens as in DFT's layers of it, or of one with the same two or more atoms other than H, and steeply beyond the densest, which a small cell can make too sharp for a large ligand. Any other, and NH3, is raised by the layer's spreading pressure times its van der Waals footprint, and if it's volatile by at most its binding. Any attraction in DFT's layers is left out, unless single atoms gather into islands. A gas with a calculated vapour pressure counts as volatile above 1e-4 Pa, a sharp switch that can itself start or stop the growth. Only this cycle's own layers lend their curves, so another cycle on this face may crowd the same fragment differently. A molecule that may lie on top of the layer takes almost no room, so one that evaporates slowly can pile up past a layer. A metal complex's saddle is raised as its reactants are, and any other by the mean of its two sides. There are no hydrogen bonds between unlike species, so NH3 and H2O are hindered too much. In 5678 of our rev-vdW-DF2 calculations of a fragment or a saddle in a layer of another, made after this rule was chosen, the mean rise was 0.52 eV, and 0.80 eV by this rule, whose mean error was 0.50 eV (77% of the rises' mean size). 40% of those layers were of O, CO, Cl or F, and 75% on pure metals. A full layer can jam, since a step's products need their whole size in it, which can give a false lack of growth. Growth can be very sensitive to those sizes: making one residue 7% smaller cut one cycle's a hundredfold, and giving fragments that differ only in H their own sizes, in place of one, moved some onsets by over 200 K, in several functionals alike. The model also assumes that H crowds only H, that bare metal atoms crowd only each other, that a co-reactant's own O, N, halogen, Si, B, Al or Zn species crowd only each other (but for O beside a halide or oxide precursor), and that all the rest crowd each other. In DFT's layers those groups do crowd each other. The assumption stands in for a real layer's defects and for reactions on top of it, so the groups' amounts can add up to more than a real face holds. One further run has a single group."}, "checks_against_measurements": ["This model missed our pass mark against published processes (70% of each outcome right, and temperatures within 50 K, better than guessing their median and 75% in order). So did an earlier version, whose cases guided its changes. It ran at its own doses, on flat faces, and is fitted to no case, but wasn't built blind to any. Growth counted, self-limited or not, at any temperature that the paper tried, unless one foreign solid stayed favoured. The figures are rev-vdW-DF2's. Its new cases are too few for a pass. Of 6 processes that grew the metal, it grew it in 3, but all of those are just old cases with one more dose. In 6 that grew an oxide or a nitride, it grew no metal, but nothing else either. For 7 precursors, its temperatures of decomposition were a mean 219 K from the published ones (42% of the absolute temperature; +162 K with its sign), or 120 K (23%; +40 K) if their carbon can become graphite, against 85 K for guessing their median. Many of the published ones are only upper bounds, and one is disputed. On the old cases, which are no test of the changes, it grew the metal in 19 of the 24 that did (RPBE in 4, and rev-vdW-DF2 in 2 if every adsorbate crowds every other), and wrongly in 3 of the 11 that didn't. It was off by 78 K (16%; +58 K) in 18 lowest reported temperatures of growth, against 47 K for guessing, and by 267 K (50%; +255 K) in 8 of decomposition, or 126 K (24%; +37 K) with graphite, against 86 K. Temperatures outside 50 to 650 °C count as those ends, and without graphite 9 of the 15 precursors didn't decompose below 650 °C. Most of the processes that grew the metal burn the ligands of Ru, Rh or Ir, and none confirms the model's growth from a chloride, or of a silicide or an aluminide.", "Against the tabulated enthalpies of 26 whole reactions of 12 precursors (halides, carbonyls and RuO₄), for each molecule of precursor, the mean absolute error was 1.57 eV (47% of the mean size) in rev-vdW-DF2, 1.59 (47%) in r²SCAN+rVV10, 1.94 (57%) in optB88-vdW and 1.76 (52%) in RPBE. Every one was too far uphill in every method, so the methods' spread doesn't show this error. VASP repeated three of them in all but RPBE, and was a further 0.05 to 0.36 eV uphill (2% to 13% of the error). In rev-vdW-DF2, 93 differences between them of over 0.3 eV (5.1 on average) were 15% off, and 95% had the right sign. So rev-vdW-DF2 missed our pass mark (0.5 eV and 15%). For 3 that burn two precursors' ligands, the mean absolute error was 5.53 eV (8.9% of the mean size) in rev-vdW-DF2, 4.46 (7.1%) in r²SCAN+rVV10, 5.67 (9.1%) in optB88-vdW and 4.88 (7.8%) in RPBE. So rev-vdW-DF2 missed our pass mark (the same).", "Against 15 barriers of small molecules on Ru, Rh, Ir and NiAl, derived from measurements (three are those of functionals that match molecular beams, one of them RPBE), the mean absolute error was 0.41 eV (46% of the mean size) in rev-vdW-DF2, 0.50 (55%) in r²SCAN+rVV10, 0.35 (39%) in optB88-vdW and 0.16 (18%) in RPBE. On average rev-vdW-DF2 put the 7 from the gas 0.56 eV (77%) too low, the 5 splittings on the surface 0.29 eV (31%) too low and the 3 recombinations 0.28 eV (22%) too high. In rev-vdW-DF2, 29 differences between them of over 0.2 eV (0.87 on average) were 58% off, and 86% had the right sign. So rev-vdW-DF2 missed our pass mark (0.2 eV and 25%, with differences under 50% off and 85% right in sign). RPBE met it. Trends between faces are barely tested. No measured case had a halogen, a precursor or a large ligand, or was on Mo or a silicide.", "Against 9 binding energies of H, O and small molecules on Ru, Rh and Ir, derived from measurements, the mean absolute error was 0.33 eV (29% of the mean size) in rev-vdW-DF2, 0.49 (43%) in r²SCAN+rVV10, 0.33 (29%) in optB88-vdW and 0.29 (25%) in RPBE. In rev-vdW-DF2, all of them were too strong. RPBE's error is mostly that of NH₃ and two alkanes, which it binds too weakly or not at all. In rev-vdW-DF2, 7 differences between them of over 0.2 eV (0.61 on average) were 25% off, and 100% had the right sign. So rev-vdW-DF2 missed our pass mark (0.2 eV and 25%, with differences under 50% off and 85% right in sign). Trends between faces are barely tested. No measured case had a halogen, a precursor or a large ligand, or was on Mo or a compound."], "this_network": {"fragments": 25, "steps": {"with a saddle": 32, "with an estimated top": 1, "dropped, since a fragment of theirs falls apart by itself": 1}, "layers": 7}, "how_steps_are_given": "Each functional's list is the reaction energy and the barrier (electronic, in eV), and log10 of the rate constant per second at 200, 300 and 400 °C. All are for the bare face, and count from reactants that lie apart, so crowding changes them. A rate is the constant times each reactant's coverage, and a landing's is for one site at its dose's pressure. The bonds and the prefactor are rev-vdW-DF2's, and the prefactor goes with the electronic barrier at 300 °C. The lists of fastest steps rank only scissions, chosen transfers and desorption, and not additions or most other reverse steps, which may be faster.", "cycle": {"simulation": "rev-vdW-DF2's at 150 °C", "outcome": "self-limited growth, off the film's composition", "its last cycle's balance for each Ni atom, to two figures, without traces but with side reactions, which an endless supply of gas can make huge": "0.57 [NiCl2]2(g) + 0.12 Si2Cl6(g) + 0.88 H2(g) → Ni(s) + 0.14 NiCl2(g) + 0.25 SiCl4(g) + 1.8 HCl(g)", "route": "One closed route along that cycle's net flows, for one unit of Ni. Others run beside it, so its net reaction needn't be the balance. On balance this route takes up no Si2Cl6.", "net": {"reaction": "1/2 [NiCl2]2(g) + H2(g) → Ni(s) + 2 HCl(g)", "electronic energy, and free energy at 200, 300 and 400 °C with each gas at 1 bar, in eV": {"rev-vdW-DF2": [-0.89, -1.06, -1.1, -1.14], "r²SCAN+rVV10": [-0.52, -0.69, -0.73, -0.77], "optB88-vdW": [-0.92, -0.96, -1.0], "RPBE": [-0.63, -0.8, -0.84, -0.88]}, "by_other_methods": {"about": "Enthalpy at 298 K, partly from measurement. The gases and the solid's free atoms are in each method, in Gaussians, with rev-vdW-DF2's vibrations. The atoms condense by their elements' measured enthalpies of sublimation (CRC Handbook, 2000), and a compound forms from its elements in rev-vdW-DF2. It has no spin–orbit coupling, whose lowering of a heavy atom would put deposition further downhill. No rate or simulation uses it. Against the tabulated enthalpies of 12 reductions of gaseous halides and oxides by H₂, the mean absolute error was 0.46 eV (20% of the mean size) in ωB97M-V, 0.55 (23%) in ωB97M(2) and 0.35 (15%) in CCSD(T). So ωB97M-V missed our pass mark (0.5 eV and 15%). On the 26 reactions by which the slabs' methods were checked, the mean absolute error was 0.72 eV (21% of the mean size) in ωB97M-V, 0.85 (25%) in ωB97M(2) and 0.32 (9.4%) in CCSD(T). On the 3 that burn ligands, the mean absolute error was 1.68 eV (2.7% of the mean size) in ωB97M-V, 1.68 (2.7%) in ωB97M(2) and 0.32 (2.1%) in CCSD(T) (on the 1 that gave a value). No scored case had Rh or Ir. The double hybrid ωB97M(2) can break down on Ni and Co complexes: it gives 4.0 eV for Ni(CO)4 → Ni + 4 CO, over twice CCSD(T)'s 1.9. No scored case had Co.", "enthalpy_at_25_°C_eV": {"ωB97M-V": -0.58, "ωB97M(2)": -0.37}}}, "doses": [{"dose": "NiCl2", "sum": "1/2 [NiCl2]2(g) + 2 H* → Ni(s) + 2 HCl(g)", "steps": [{"step": "[NiCl2]2(g) → 2 NiCl2*", "times": "1/2", "rev-vdW-DF2": [-7.21, 0.0, 3.5, 2.4, 1.1], "r²SCAN+rVV10": [0.0], "optB88-vdW": [-7.01, 0.0, 3.4, 2.2, 0.9], "RPBE": [-5.23, 0.0, 0.0, -1.1, -2.0]}, {"step": "NiCl2* + H* → NiCl* + HCl*", "times": "2", "note": "Its top is the highest of several saddles.", "rev-vdW-DF2": [1.14, 1.18, 1.5, 5.0], "r²SCAN+rVV10": [1.37, 1.37, -0.5, 1.9], "optB88-vdW": [1.16, 1.21, 1.2, 3.3, 4.8], "RPBE": [0.94, 1.08, 2.6, 4.4, 5.8], "bonds_at_the_saddle": "Ni–Cl 2.37 Å, Cl–H 1.49 Å", "log10_prefactor": 14.0}, {"step": "NiCl* → Ni* + Cl*", "rev-vdW-DF2": [-0.16, 5.0, 6.3, 7.2], "r²SCAN+rVV10": [-0.16, 0.83, 3.7, 5.3, 6.3], "optB88-vdW": [-0.19, 0.61, 6.0, 7.2, 8.0], "RPBE": [-0.22, 0.57, 6.5, 7.5, 8.3], "bonds_at_the_saddle": "Ni–Cl 3.47 Å", "log10_prefactor": 12.6}, {"step": "NiCl* + Cl* → NiCl2*, with no saddle by assumption", "note": "Many starts of NiCl2* fell apart as they relaxed on the learned potential PET-MAD, so the simulation lets it split and rejoin with no saddle, beside any path that has one. DFT didn't test that.", "reaction_energy_eV": {"r²SCAN+rVV10": 0.78, "optB88-vdW": 0.76, "RPBE": 0.87}}, {"step": "HCl* → HCl(g)", "times": "2", "rev-vdW-DF2": [0.28, 0.28, 11.5, 11.9, 12.1], "r²SCAN+rVV10": [0.29, 0.29, 11.3, 11.7, 12.0], "optB88-vdW": [0.31, 0.31, 11.2, 11.6, 11.9], "RPBE": [-0.04, 0.0, 13.0, 13.1, 13.1], "log10_prefactor": 14.3}, {"step": "Ni* → Ni(s)", "reaction_energy_eV": {"rev-vdW-DF2": 0.51, "r²SCAN+rVV10": 0.51, "optB88-vdW": 0.49, "RPBE": 0.59}}]}, {"dose": "H2", "sum": "H2(g) → 2 H*", "steps": [{"step": "H2(g) → H2*", "rev-vdW-DF2": [-0.07, 0.0, 5.8, 5.7, 5.7], "r²SCAN+rVV10": [-0.06, 0.0, 5.8, 5.7, 5.7], "optB88-vdW": [-0.08, 0.0, 5.8, 5.7, 5.7], "RPBE": [0.02, 0.02, 5.8, 5.7, 5.7]}, {"step": "H2* → 2 H*", "rev-vdW-DF2": [-1.15, 0.18, 7.8, 8.0, 8.2], "r²SCAN+rVV10": [-1.43, 0.09, 8.8, 8.9, 8.9], "optB88-vdW": [-1.15, 0.25, 7.1, 7.5, 7.7], "RPBE": [-1.08, 0.28, 6.8, 7.2, 7.5], "bonds_at_the_saddle": "H–H 0.88 Å", "log10_prefactor": 9.6}]}]}, "competing_reactions": {"fastest_steps_of_each_reactant_and_ligand": {"NiCl2*": [{"step": "NiCl2* → NiCl* + Cl*, with no saddle by assumption", "note": "Many starts of NiCl2* fell apart as they relaxed on the learned potential PET-MAD, so the simulation lets it split and rejoin with no saddle, beside any path that has one. DFT didn't test that.", "reaction_energy_eV": {"r²SCAN+rVV10": -0.78, "optB88-vdW": -0.76, "RPBE": -0.87}}, {"step": "NiCl2* → NiCl* + Cl*", "rev-vdW-DF2": [0.2, 10.4, 10.8, 11.1], "r²SCAN+rVV10": [-0.78, 0.25, 9.9, 10.4, 10.7], "optB88-vdW": [-0.76, 0.21, 10.3, 10.7, 11.0], "RPBE": [-0.87, 0.18, 10.6, 11.0, 11.2], "bonds_at_the_saddle": "Ni–Cl 2.62 Å", "log10_prefactor": 12.6}, {"step": "NiCl2* + Si* → NiCl* + SiCl*", "rev-vdW-DF2": [-0.37, 0.55, 7.1, 8.1, 8.8], "r²SCAN+rVV10": [-0.35, 0.68, 5.6, 6.9, 7.8], "optB88-vdW": [-0.39, 0.5, 7.5, 8.5, 9.1], "RPBE": [-0.55, 0.49, 7.7, 8.6, 9.2], "bonds_at_the_saddle": "Ni–Cl 2.59 Å, Cl–Si 2.42 Å", "log10_prefactor": 12.9}, {"step": "NiCl2* → NiCl2(g)", "rev-vdW-DF2": [4.15, 4.15, -26.4, -18.8, -13.5], "r²SCAN+rVV10": [4.05, 4.05, -25.4, -18.0, -12.8], "optB88-vdW": [4.03, 4.03, -25.1, -17.8, -12.7], "RPBE": [2.95, 2.95, -13.6, -8.3, -4.6], "log10_prefactor": 17.6}], "Si2Cl6*": [{"step": "Si2Cl6* → Si2Cl6(g)", "rev-vdW-DF2": [0.54, 0.54, 11.8, 12.6, 13.1], "r²SCAN+rVV10": [0.58, 0.58, 11.5, 12.3, 12.9], "optB88-vdW": [10.1, 11.2, 11.9], "RPBE": [-0.39, 0.0, 13.0, 13.1, 13.1], "log10_prefactor": 17.4}, {"step": "Si2Cl6* → SiCl2SiCl3* + Cl*", "rev-vdW-DF2": [-1.6, 0.41, 8.0, 8.8, 9.3], "r²SCAN+rVV10": [-1.75, 0.53, 6.8, 7.8, 8.5], "optB88-vdW": [-1.59, 0.45, 7.7, 8.5, 9.1], "RPBE": [-1.28, 0.88, 3.1, 4.7, 5.9], "bonds_at_the_saddle": "Cl–Si 2.18 Å", "log10_prefactor": 12.4}, {"step": "Si2Cl6* → 2 SiCl3*", "note": "Its top isn't a converged saddle, but is held where a learned potential's was.", "rev-vdW-DF2": [-1.79, 4.9, 6.2, 7.1], "r²SCAN+rVV10": [-1.95, 4.4, 5.8, 6.8], "optB88-vdW": [-1.75, 0.76, 4.3, 5.8, 6.8], "RPBE": [-1.47, 1.16, 0.2, 2.3, 3.8], "log10_prefactor": 12.5}], "H2*": [{"step": "H2* → H2(g)", "rev-vdW-DF2": [0.07, 0.07, 10.9, 10.9, 10.8], "r²SCAN+rVV10": [0.06, 0.06, 11.0, 11.0, 10.9], "optB88-vdW": [0.08, 0.08, 10.7, 10.7, 10.7], "RPBE": [-0.02, 0.0, 11.8, 11.6, 11.4], "log10_prefactor": 11.5}, {"step": "H2* → 2 H*", "values": "as above"}, {"step": "H2* + Cl* → HCl* + H*", "rev-vdW-DF2": [0.74, 1.21, -3.5, 0.1], "r²SCAN+rVV10": [0.73, 1.2, -3.4, -1.3, 0.1], "optB88-vdW": [0.78, 1.28, -4.3, -2.0, -0.5], "RPBE": [0.74, 1.31, -4.6, -2.3, -0.7], "bonds_at_the_saddle": "H–H 0.96 Å, H–Cl 1.62 Å", "log10_prefactor": 9.2}]}, "the_precursor_alone": {"about": "One dose and purge of the precursor on the clean face at 400 °C, in rev-vdW-DF2's simulation.", "gases_given_off_less_taken_up_per_nm2": {"NiCl2(g)": -32, "Cl2(g)": 17, "SiCl4(g)": 6.2, "[NiCl2]2(g)": -0.13, "SiCl2(g)": 0.024}, "left_on_each_nm2": {"Ni*": 7.8, "NiCl2*": 0.92}, "doubt": "For its gases to leave at 400 °C, the model's crowding has to weaken their binding: Cl2's by at least 2.6 eV. On a real face they may stay, or react in another way.", "one_of_its_routes": "NiCl2(g) → Ni* + Cl2(g)", "steps": [{"step": "NiCl2(g) → NiCl2*", "rev-vdW-DF2": [-4.15, 0.0, 3.4, 3.8, 3.8], "r²SCAN+rVV10": [-4.05, 0.0, 3.2, 3.8, 3.8], "optB88-vdW": [-4.03, 0.0, 3.5, 3.8, 3.8], "RPBE": [-2.95, 0.0, 3.9, 3.8, 3.8]}, {"step": "NiCl2* → NiCl* + Cl*, with no saddle by assumption", "values": "as above"}, {"step": "NiCl* → Ni* + Cl*", "values": "as above"}, {"step": "2 Cl* → Cl2(g)", "note": "No minimum was found for Cl2*, whose pieces stand for it.", "rev-vdW-DF2": [4.84, 4.84, -35.6, -26.7, -20.6], "r²SCAN+rVV10": [5.34, 5.34, -40.9, -31.1, -24.3], "optB88-vdW": [4.91, 4.91, -36.3, -27.3, -21.0], "RPBE": [4.3, 4.3, -29.9, -22.0, -16.5], "log10_prefactor": 15.8}]}, "by_thermodynamics": {"about": "Each reactant's most favourable overall reaction by itself or with the film, whatever its rate, among the calculated solids and this network's gases, by rev-vdW-DF2's free energy at 300 °C.", "NiCl2": {"reaction": "2 NiSi(s) + NiCl2(g) → 3/2 Ni2Si(s) + 1/2 SiCl4(g)", "electronic energy, and free energy at 200, 300 and 400 °C with each gas at 1 bar, in eV": {"rev-vdW-DF2": [-3.32, -2.82, -2.72, -2.62], "r²SCAN+rVV10": [-3.12, -2.62, -2.52, -2.42], "optB88-vdW": [-3.21, -2.71, -2.61, -2.51], "RPBE": [-2.79, -2.29, -2.2, -2.1]}, "agreement": "The functionals agree on the sign at 300 °C, where they differ by up to 0.52 eV, or 21% of its mean size."}, "Si2Cl6": {"reaction": "1/2 NiSi(s) + Si2Cl6(g) → 1/2 NiSi2(s) + 3/2 SiCl4(g)", "electronic energy, and free energy at 200, 300 and 400 °C with each gas at 1 bar, in eV": {"rev-vdW-DF2": [-0.1, -0.37, -0.42, -0.46], "r²SCAN+rVV10": [-0.21, -0.48, -0.53, -0.57], "optB88-vdW": [-0.01, -0.28, -0.33, -0.38], "RPBE": [-0.12, -0.39, -0.44, -0.49]}, "agreement": "The functionals agree on the sign at 300 °C, where they differ by up to 0.20 eV, or 47% of its mean size."}, "H2": "none"}, "decomposition_in_the_gas": {"method": "Single points in Gaussian bases in our DFT code, on PBE0-D3(BJ) structures, for the single steps that a search with the learned potential OrbMol-v2 found likeliest. Saddles have transition-state theory's rates, and bonds that break without one a ceiling, from rejoining at every collision. The rates are for 10 Pa of the vapour in 100 Pa of N2, and are forward ones alone, so less is lost where the products rejoin. Surfaces, chains and routes of several steps aren't counted, and can be far faster. Against 5 measured rates of silanes' and aluminium alkyls' eliminations at high pressure, the rates were off by a mean factor of 18.1 in ωB97M-V, 19.8 in PBE0-D3(BJ) and 86.0 in r²SCAN-D4. As free-energy barriers, in ωB97M-V, 8 differences between them of over 0.2 eV (0.68 on average) were 29% off, and 100% had the right sign. So ωB97M-V missed our pass mark (tenfold, with differences under 50% off and 85% right in sign). No transition metal's rate was checked, nor the slowing at low pressure. These rates aren't in the simulation.", "NiCl2": {"fastest_at_400_°C": "NiCl2 → NiCl + Cl", "doubts": ["These are the rates of the route through single NiCl2 alone, and neither the vapour's rate nor a ceiling on it: at 300 °C it's mostly oligomers, which may decompose far faster by themselves."], "log10 of the calculated channels' forward rate per second at 200, 300 and 400 °C": {"ωB97M-V": [-29.8, -21.9, -16.8], "PBE0-D3(BJ)": [-31.4, -23.2, -17.9], "r²SCAN-D4": [-35.1, -26.2, -20.6], "ωB97M(2)": [-28.6, -20.9, -16.0], "CCSD(T)": [-32.5, -24.1, -18.7]}, "notes_on_the_results": {"doubts": ["The splitting of Ni2Cl4 isn't counted as decomposition. In ωB97M-V, under 0.1% of the formula units in 10 Pa are single NiCl2 at 100 °C, and 96.7% at 400 °C. The total lacks their reactions with each other, and the oligomers' own channels."]}}, "Si2Cl6": {"fastest_at_400_°C": "Si2Cl6 → SiCl4 + SiCl2", "log10 of the calculated channels' forward rate per second at 200, 300 and 400 °C": {"ωB97M-V": [-7.2, -3.5, -1.0], "PBE0-D3(BJ)": [-7.7, -3.9, -1.3], "r²SCAN-D4": [-7.7, -4.0, -1.3], "ωB97M(2)": [-8.3, -4.4, -1.7], "CCSD(T)": [-8.8, -4.8, -2.1]}}, "H2": {"fastest_at_400_°C": "H2 → 2 H", "log10 of a ceiling on the calculated channels' forward rate per second at 200, 300 and 400 °C": {"ωB97M-V": [-39.8, -31.6, -25.8], "PBE0-D3(BJ)": [-38.0, -30.1, -24.5], "r²SCAN-D4": [-39.4, -31.3, -25.6], "ωB97M(2)": [-39.8, -31.6, -25.8], "CCSD(T)": [-40.2, -31.9, -26.1]}}}}, "simulated_growth": {"about": "Simulated every 25 °C. Growth is the metal's atoms a nm² in the last cycle, and counts from 0.15. It's unlimited, as in chemical vapour deposition, if it's over 30 or if a dose of the precursor by itself still deposits over a quarter as much after 200 to 1,900 s of it, on the shared steps, which lack any traps or routes that this cycle's add. That deposit may then still be changing, by tenfold or more. What one reactant deposits otherwise is named at about that share, and etching is a net loss of the metal. Such rates assume an endless supply of gas. Self-limited growth needn't be saturated, since the cycle may clear the residues that stop a reactant by itself. A window is where growth is self-limited, the metal's share of the deposit is within 9 at.% of the film's, the precursor doesn't go on depositing with its residues, and no foreign solid is named. One is named only if it's favoured at the end of every dose (in unlimited growth, of the precursor's), among the elements and the incomplete set of compounds, nearly all binary, that were calculated. The face also has to hold over one atom a nm² of each of its foreign elements, even if only in whole ligands, so a solid may be favoured within a window too. Of several, the one that gains most for each of its atoms is named, though another may be more stable. All four functionals put every checked deposition from a halide, a carbonyl or RuO4 too far uphill, by about half of its enthalpy's mean size, so a lack of growth, or etching, may be false even where they agree.", "doubt": "For this halide the functionals may err downhill. rev-vdW-DF2's enthalpy of NiCl2(g) → Ni(s) + Cl2(g) at 25 °C is 0.29 eV, 63% under CCSD(T)'s 0.78 (which uses the metal's measured sublimation), and optB88-vdW's is near it. So their growth, above all by the precursor alone, may be false or begin too cold. Any metal from the precursor by itself grows at this compound face's rates, though it would soon cover the face, so such growth may be false. In rev-vdW-DF2 NiCl2's dose is over 10,000 times its vapour pressure at 50 to 275 °C, so it would probably just condense there. The model doesn't let it, so any growth there may be false. ", "rev-vdW-DF2": {"outcomes": {"50 to 75 °C": "no growth of NiSi, with solid NiCl2 favoured", "100 °C": "self-limited growth, off the film's composition, with solid NiCl2 favoured", "125 to 200 °C": "self-limited growth, off the film's composition", "225 to 300 °C": "unlimited growth, off the film's composition, with solid NiCl2 favoured", "325 to 650 °C": "unlimited growth, off the film's composition"}, "°C": [100, 150, 200, 250, 300, 350, 400], "Ni in a cycle": [0.51, 3.1, 3.3, 4.9, 8.3, 13, 18], "Si in a cycle": [0, 0, 0, 0, 0.42, 1.1, 1.5], "Ni from the precursor alone": [0.026, 0.023, 0.59, 3.0, 6.7, 11, 16], "at_75_°C_where_the_cycles_give_no_growth": {"left_on_each_nm2": {"Ni*": 7.8, "NiCl2*": 4.9}, "most_limiting_step": "Si2Cl6* → 2 SiCl3*, in the dose and purge of Si2Cl6. Its barrier on the bare face is 0.71 eV. Made ten times faster both ways, it raises the growth a few cycles later from 0.13 to 1, the most of 9 tried that pile up no residue. Over the last 20 of 200 more cycles the mean growth is 1 with that haste, and 0.13 without."}}, "r²SCAN+rVV10": {"outcomes": {"50 to 100 °C": "no growth of NiSi, with solid NiCl2 favoured", "125 to 175 °C": "self-limited growth, off the film's composition, with solid NiCl2 favoured", "200 to 400 °C": "self-limited growth, off the film's composition", "425 to 650 °C": "self-limited growth, off the film's composition; a dose converts or removes nearly all of the main solid within reach, so the amounts may depend on that assumed depth"}, "°C": [100, 150, 200, 250, 300, 350, 400], "Ni in a cycle": [0.15, 0.46, 2.0, 1.7, 2.6, 4.0], "Si in a cycle": [0, 0, 0, 0, 0.4, 0.41, 0.58], "Ni from the precursor alone": [0, 0, 0, -0.012, 0.0057, 0, 0], "at_100_°C_where_the_cycles_give_no_growth": {"left_on_each_nm2": {"Ni*": 7.8, "NiCl2*": 4.7, "H*": 3.5}, "most_limiting_step": "Si2Cl6* → 2 SiCl3*, in the dose and purge of Si2Cl6. Its barrier on the bare face is 0.75 eV. Made ten times faster both ways, it raises the growth a few cycles later from 0.15 to 1.5, the most of 5 tried that pile up no residue. Over the last 20 of 200 more cycles the mean growth is 1.5 with that haste, and 0.15 without."}}, "optB88-vdW": {"outcomes": {"50 to 125 °C": "self-limited growth, off the film's composition", "150 to 475 °C": "self-limited growth, off the film's composition; a dose converts or removes nearly all of the main solid within reach, so the amounts may depend on that assumed depth", "500 to 650 °C": "unlimited growth, off the film's composition; a dose converts or removes nearly all of the main solid within reach, so the amounts may depend on that assumed depth"}, "°C": [100, 150, 200, 250, 300, 350, 400], "Ni in a cycle": [3.1, 3.1, 5.6, 6.2, 7.4, 11, 16], "Si in a cycle": [0.017, 2.8, 3.1, 3.7, 5.3, 8.0], "Ni from the precursor alone": [0, 0.0091, 0.068, 0.3, 0.74, 2.3]}, "RPBE": {"outcomes": {"50 to 75 °C": "no growth of NiSi", "100 to 225 °C": "self-limited growth, off the film's composition", "250 to 425 °C": "no growth of NiSi", "450 to 650 °C": "self-limited growth, off the film's composition"}, "°C": [100, 150, 200, 250, 300, 350, 400], "Ni in a cycle": [0.38, 1.3, 0.88, 0.13, 0.019, 0.027, 0.056], "Si in a cycle": [0, 0, 0, 0, 0, -0.0092, -0.0073], "Ni from the precursor alone": [0, -0.022, -0.045, -0.03, 0, 0, 0], "still_changing_in_the_last_cycle": "400 °C", "at_75_°C_where_the_cycles_give_no_growth": {"left_on_each_nm2": {"Ni*": 7.8, "NiCl*": 4.7}, "most_limiting_step": "NiCl2* + H* → NiCl* + HCl*, in the dose and purge of NiCl2. Its barrier on the bare face is 1.08 eV. Made ten times faster both ways, it raises the growth a few cycles later from 0.057 to 0.46, the most of 4 tried that pile up no residue. Over the last 20 of 200 more cycles the mean growth is 0.46 with that haste, and 0.057 without."}}, "rev-vdW-DF2, if every adsorbate crowds every other": {"50 to 150 °C": "no growth of NiSi, with solid NiCl2 favoured", "175 °C": "no growth of NiSi", "200 to 300 °C": "unlimited growth, off the film's composition, with solid NiCl2 favoured", "325 to 650 °C": "unlimited growth, off the film's composition"}, "rev-vdW-DF2, if a metal atom can join or leave the film with one halogen, as at a kink": {"50 to 75 °C": "no growth of NiSi, with solid NiCl2 favoured", "100 °C": "self-limited growth, off the film's composition, with solid NiCl2 favoured", "125 to 200 °C": "self-limited growth, off the film's composition", "225 to 300 °C": "unlimited growth, off the film's composition, with solid NiCl2 favoured", "325 to 650 °C": "unlimited growth, off the film's composition"}}, "one_simulated_cycle": {"about": "Cycle 80 of rev-vdW-DF2's simulation at 150 °C, on each nm². Only the largest amounts are given.", "doses": [{"dose": "NiCl2", "gases_given_off_less_taken_up": {"HCl(g)": 2.3, "[NiCl2]2(g)": -1.8, "NiCl2(g)": 0.45}, "left_after_its_purge": {"Ni*": 7.8, "NiCl2*": 4.3, "H*": 0.13}, "change_in_solids": {"Ni(s)": 3.5}}, {"dose": "Si2Cl6", "gases_given_off_less_taken_up": {"SiCl4(g)": 0.78, "Si2Cl6(g)": -0.39, "HCl(g)": 0.13}, "left_after_its_purge": {"Ni*": 7.8, "NiCl*": 0.58}, "change_in_solids": {"Ni(s)": 0.17}}, {"dose": "H2", "gases_given_off_less_taken_up": {"HCl(g)": 3.1, "H2(g)": -2.8}, "left_after_its_purge": {"Ni*": 7.8, "NiCl*": 4.6, "H*": 2.5, "NiCl2*": 0.074}, "change_in_solids": {"Ni(s)": -0.48}}]}, "simulated_window_up_to_400_°C": {"rev-vdW-DF2": "none", "r²SCAN+rVV10": "none", "optB88-vdW": "none", "RPBE": "none", "agreement": "No functional has one.", "rev-vdW-DF2, if every adsorbate crowds every other": "none", "rev-vdW-DF2, if a metal atom can join or leave the film with one halogen, as at a kink": "none", "self-limited growth, without the window's other conditions": {"rev-vdW-DF2": "100 to 200 °C", "r²SCAN+rVV10": "125 to 400 °C", "optB88-vdW": "50 to 400 °C", "RPBE": "100 to 225 °C"}}}